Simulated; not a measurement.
{"formula": "Zr3GeB", "space_group": "Cmcm", "property": "orbital make-up of the electronic states", "method": {"name": "r²SCAN, with Löwdin's projections of the states", "program": "our DFT code", "known_error": "In our tests on 61 crystals, our DFT code and VASP agreed within 0.05 eV on a centre and 1 point on a share nine times in ten, but another choice of orbitals often changes a share by 10 to 60% of itself, and typically moves a centre by 0.1 eV, or by 0.3 for an early metal's d and 0.7 for a metal's p."}, "notes": ["Our DFT code projects the states on free atoms' orbitals, made orthogonal by Löwdin's method, and our own script averages over energy, so counts and shares are approximate.", "A shell's centre is the mean energy of the middle 80% of its filled states, over all its element's atoms, and its marks are the means around their 10% and 90% points. Its count includes its share of the bonds, so a formally empty shell has one too.", "Energies are from the Fermi level, and states are counted down to −17 eV. A shell may have gaps between its marks, so its centre is a mean and needn't be a level. Weight in a distant band can pull a mark far out, and the centre too.", "Densities of states are of both spins, and are converged to about 5%, except beside narrow peaks and in dips. Those at the Fermi level are averaged over about 0.1 eV, so beside a steep edge they take in its tail.", "The rest of the states lies in shells that aren't named, such as most elements' outer s, or in no orbital, as between the atoms. Most metals' empty p shells aren't projected on, so their neighbours' counts and shares take in part of that weight."], "structure": {"cell": {"a": 3.645, "b": 11.016, "c": 9.12}, "sites": [["Zr", "4c", 0, 0.0581, 0.25], ["Zr", "8f", 0, 0.3634, 0.0504], ["Ge", "4c", 0, 0.7554, 0.25], ["B", "4a", 0, 0, 0]], "relaxed_in": "r²SCAN", "starting_structure": "a calculated one from the Open Quantum Materials Database"}, "values": {"filled_shells": {"Zr 4d": {"electrons_per_atom": 2.9, "centre_eV": -1.68, "lower_mark_eV": -5.2, "upper_mark_eV": -0.3}, "Ge 4s": {"electrons_per_atom": 1.4, "centre_eV": -8.57, "lower_mark_eV": -9.2, "upper_mark_eV": -6.3}, "Ge 4p": {"electrons_per_atom": 3.1, "centre_eV": -2.38, "lower_mark_eV": -3.9, "upper_mark_eV": -0.9}, "B 2p": {"electrons_per_atom": 2.5, "centre_eV": -1.86, "lower_mark_eV": -3.5, "upper_mark_eV": -0.8}}, "states_at_the_fermi_level_per_eV_per_atom": 0.63, "mean_states_per_eV_per_atom_in_ranges_from_the_fermi_level": {"−1.5 to 0 eV": 0.86, "−0.3 to 0 eV": 0.8, "0 to 0.3 eV": 0.54, "0 to 1.5 eV": 0.45}, "shares_at_the_fermi_level_percent": {"Zr 4d": 81, "Ge 4p": 6, "B 2p": 6, "the rest": 6}, "states_at_the_fermi_level_per_eV_per_atom_of_its_element": {"Zr 4d": 0.84, "Ge 4s": 0.015, "Ge 4p": 0.2, "B 2p": 0.19}}, "ground_state": {"method": "r²SCAN", "program": "our DFT code", "energy_above_hull_meV_per_atom": 85, "magnetic_order": "none"}, "notes_on_the_results": {"notes": ["Within 1.5 eV of the Fermi level the density of states, per eV and atom and averaged over about 0.1 eV, is highest (1.11) at −1.20 eV. It stays above half of that from −2.78 to +0.13 eV, which reaches beyond those 1.5 eV. Within 1.5 eV of the Fermi level it is lowest (0.36) at +1.30 eV."]}, "run_times": {"this_property": ["Our DFT code, r²SCAN single point with density of states (10 atoms, 400 k-points, 2,888-point k-mesh for the density of states): 49 s on 16 vCPUs (Intel Xeon)."]}}